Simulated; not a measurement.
{"step": "CHCHCHC* → CHCHC* + CH*", "face": "Rh(111)", "about": "Part of a network of reactions for the thermal atomic layer deposition of Rh on itself. The slab was cut from the crystal at rev-vdW-DF2's lattice (a = 3.811 Å), and is 6.6 Å thick, with its lowest 50% of atoms held. In rev-vdW-DF2's tests of this slab with Cl, CO and an adatom, a finer k-mesh than the energies' moved an energy of adsorption by up to 0.01 eV (0.6%), a wider cell (where the site was the same) by 0.04 eV (2.1%), and more held layers by 0.06 eV (3.0%), where the percentages are of those energies' mean size. The clean slab has no moment in rev-vdW-DF2, but r²SCAN+rVV10 has a magnetic state that is 3 meV an atom lower, which isn't used.", "method": "Plane-wave PAW DFT in our DFT code. rev-vdW-DF2 made the structures and vibrations, from starts that learned potentials proposed, and r²SCAN+rVV10, optB88-vdW and RPBE are single points on those structures. optB88-vdW is close kin to rev-vdW-DF2, so their agreement shows little, and RPBE has no dispersion, so it binds large fragments too weakly. A star marks what is adsorbed. Each fragment is alone in its cell on a clean face, where a film that grows is crowded and rough. Energies are electronic, with no zero-point energy unless they say so. The slab is Rh64, with its lowest 32 atoms held, in a cell of 1.01 nm² by 22.5 Å, with a dipole correction. Its k-mesh is 2×2 shifted for structures and 3×3 shifted for energies, which are extrapolated from a Gaussian smearing of 0.2 eV. Each energy had a search for lower electronic states. rev-vdW-DF2's also tested for a magnet, and the other methods have spin only where it found one. Wavenumbers are with the slab held still, so by the reduced mass the stretch of a bond to one of its atoms is too low, by up to about half where that atom is much the lighter. Reactants and products are each at their lowest found, and apart, from runs that aren't among those timed here. Atoms count as bonded within 1.22 times the sum of their covalent radii plus 0.1 Å, and hollows of different stacking aren't told apart.", "search": "The learned potential PET-MAD began 18 scans and 40 guesses with the bonds half made, and refined the lowest, which it also tried at 24 other places. Another learned potential climbed from 32 copies of the lowest tops. DFT tried 2 of the lowest paths, and a lower one may exist. Moves between sites and conformers are taken to be faster than the step. One calculator jumped between all these structures, which is the likely cause of any warning on its trajectory's energy.", "known_errors": ["Against 15 barriers of small molecules on Ru, Rh, Ir and NiAl, derived from measurements (three are those of functionals that match molecular beams, one of them RPBE), the mean absolute error was 0.41 eV (46% of the mean size) in rev-vdW-DF2, 0.50 (55%) in r²SCAN+rVV10, 0.35 (39%) in optB88-vdW and 0.16 (18%) in RPBE. On average rev-vdW-DF2 put the 7 from the gas 0.56 eV (77%) too low, the 5 splittings on the surface 0.29 eV (31%) too low and the 3 recombinations 0.28 eV (22%) too high. In rev-vdW-DF2, 29 differences between them of over 0.2 eV (0.87 on average) were 58% off, and 86% had the right sign. So rev-vdW-DF2 missed our pass mark (0.2 eV and 25%, with differences under 50% off and 85% right in sign). RPBE met it. Trends between faces are barely tested. No measured case had a halogen, a precursor or a large ligand, or was on Mo or a silicide.", "A random 162 steps were searched again on PET-MAD alone, about three times as hard and from another seed. In rev-vdW-DF2 its top was over 0.1 eV lower (about 14% of a typical barrier) in 24, and that much higher in 11. Only 10 of the lower ones were converged saddles that lead to the products, and those were at most 0.5 eV lower.", "As a test of the program alone, VASP made r²SCAN+rVV10 single points on the same structures for 1099 steps of smaller fragments without spin. Its barriers differed from our DFT code's by a mean 0.004 eV (0.6% of their mean size), and by at most 0.03."], "outcome": "The top is a saddle that was converged on DFT's forces, with a negative curvature along its mode. DFT relaxations from its two sides gave the structures before and after it. Those could stop at 0.05 eV/Å, so either may be a shelf and no true minimum.", "top_above_the_reactants_eV": {"rev-vdW-DF2": 0.92, "r²SCAN+rVV10": 0.96, "optB88-vdW": 0.94, "RPBE": 0.94, "range": "0.04 eV, 4% of their mean size (0.04 eV without RPBE)"}, "reaction_energy_eV": {"rev-vdW-DF2": 0.0, "r²SCAN+rVV10": -0.09, "optB88-vdW": 0.0, "RPBE": -0.01, "range": "0.09 eV, of values near zero (0.09 eV without RPBE)", "signs": "too near zero to tell"}, "rates": {"about": "By transition-state theory, at kT/h over the highest in free energy of the top and the two sides, with no tunnelling, diffusion or count of equivalent paths. Where two fragments meet, a constant is per site, and is to be multiplied by both coverages. The adsorbate's atoms vibrate harmonically on a rigid slab, with imaginary modes and those under 50 cm⁻¹ raised to that, which understates the entropy of what is loosely bound.", "°C": [200, 300, 400], "forward": {"rev-vdW-DF2_zero_point_change_to_the_top_eV": -0.06, "rev-vdW-DF2_prefactor_over_the_top_at_300_°C_per_s": "6.9e+12", "log10_rate_constant_per_s": {"rev-vdW-DF2": [3.6, 5.3, 6.5], "r²SCAN+rVV10": [3.2, 4.9, 6.1], "optB88-vdW": [3.4, 5.1, 6.3], "RPBE": [3.4, 5.1, 6.3], "range": [0.4, 0.4, 0.4], "range_without_RPBE": [0.4, 0.4, 0.4]}}, "backward": {"rev-vdW-DF2_zero_point_change_to_the_top_eV": 0.0, "rev-vdW-DF2_prefactor_over_the_top_at_300_°C_per_s": "5.8e+12", "log10_rate_constant_per_s": {"rev-vdW-DF2": [3.0, 4.7, 5.9], "r²SCAN+rVV10": [1.6, 3.6, 5.0], "optB88-vdW": [2.7, 4.5, 5.7], "RPBE": [2.7, 4.5, 5.7], "range": [1.4, 1.1, 0.9], "range_without_RPBE": [1.4, 1.1, 0.9]}}}, "in_rev-vdW-DF2": {"apart": {"CHCHCHC*": "C to 3 Rh (×2); C to 1 Rh (×2)", "CH*": "C to 3 Rh", "CHCHC*": "C to 3 Rh; C to 1 Rh; C to 2 Rh"}, "along_the_path": {"before": {"eV_against_the_top_on_the_structures_mesh": -0.91, "parting_C4–C6_Å": 1.44, "bonded": "C to 3 Rh (×2); C to 1 Rh (×2)"}, "top": {"eV_against_the_top_on_the_structures_mesh": 0.0, "parting_C4–C6_Å": 1.94, "bonded": "C to 3 Rh (×2); C to 1 Rh (×2)"}, "after": {"eV_against_the_top_on_the_structures_mesh": -0.62, "parting_C4–C6_Å": 2.65, "bonded": "C to 3 Rh (×2); C to 1 Rh; C to 2 Rh"}}, "at_the_top": {"bonds_to_the_slab_Å": {"C1–Rh(s)": [1.95, 1.98, 2.04], "C2–Rh(s)": [2.23], "C4–Rh(s)": [2.05], "C6–Rh(s)": [2.02, 2.03, 2.04]}, "own_bonds_Å": {"C1–C2": 1.44, "C2–H3": 1.09, "C2–C4": 1.42, "C4–H5": 1.1, "C6–H7": 1.1}, "bader_charge_e": -0.61, "bader_charges_e": {"C1": -0.33, "C2": -0.05, "H3": 0.07, "C4": -0.13, "H5": 0.07, "C6": -0.34, "H7": 0.1}, "work_function_eV": {"clean": 5.43, "with_it": 4.75}, "d_band_centre_of_the_bonded_atoms_when_clean_eV": -1.77, "largest_move_of_a_slab_atom_Å": 0.18, "wavenumbers_cm-1": "461i 217 275 375 402 460 495 498 547 668 692 726 842 889 1022 1111 1190 1292 2973 3018 3049", "structure_Å": "C1 0.00 0.00 1.24; C2 -1.11 -0.16 2.15; H3 -1.09 -0.88 2.98; C4 -2.20 0.73 1.97; H5 -2.99 0.76 2.72; C6 -1.32 2.36 1.38; H7 -1.14 2.68 2.42; Rh(s) -1.42 -0.86 0.06; Rh(s) 0.04 1.61 0.10; Rh(s) 1.37 -0.81 0.13; Rh(s) -2.75 1.56 0.17; Rh(s) -1.37 3.92 0.08"}}, "run_times": ["a search for a fragment's poses with the learned potential PET-MAD (71 atoms): 316 s on 16 vCPUs (AMD EPYC).", "a search for a step's saddles with the learned potential PET-MAD (71 atoms): 565 s on 16 vCPUs (AMD EPYC).", "rev-vdW-DF2 search for a saddle and its ends in our DFT code, with the learned potential PET-MAD choosing the steps (71 atoms): 475 s on 16 vCPUs (AMD EPYC).", "rev-vdW-DF2 relaxation of a slab in our DFT code (64 atoms): 27 s on 16 vCPUs (AMD EPYC).", "rev-vdW-DF2 single point on a slab in our DFT code, with a search for lower electronic states, 3 runs (64 to 71 atoms): 21 to 359 s each on 16 vCPUs (AMD EPYC).", "r²SCAN+rVV10 single point on a slab in our DFT code, with a search for lower electronic states, 2 runs (64 to 71 atoms): 103 to 225 s each on 16 vCPUs (AMD EPYC).", "optB88-vdW single point on a slab in our DFT code, with a search for lower electronic states, 2 runs (64 to 71 atoms): 43 to 81 s each on 16 vCPUs (AMD EPYC).", "RPBE single point on a slab in our DFT code, with a search for lower electronic states, 2 runs (64 to 71 atoms): 26 to 40 s each on 16 vCPUs (AMD EPYC).", "searches for saddles and their ends with a learned potential, and not DFT (71 atoms): 11 s on one shared H100.", "rev-vdW-DF2 force constants of an adsorbate by finite differences in our DFT code, 2 runs (71 atoms): 344 to 422 s each on 16 vCPUs (AMD EPYC)."]}